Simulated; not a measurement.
{"formula": "Sc2S", "space_group": "Pnma", "property": "electric field gradients and quadrupole couplings", "method": {"name": "r²SCAN", "program": "dft", "known_error": "In our tests on 74 crystals, none a known magnet or with a U, 83 quadrupole couplings lay typically 10% from the measured ones, but small ones can be far off, and in four salts with nearly degenerate d orbitals Fe's Mössbauer splittings were mostly 1.6 to 3 times too large."}, "notes": ["The gradients are for atoms at rest. Vzz is the tensor's principal value of largest size. A coupling is the size of eQVzz/h, for the isotope's tabulated quadrupole moment Q (Stone, IAEA, INDC(NDS)-0833, 2021). A site's number counts its element's sites in the structure's order.", "The gradients are those of the magnetic state, whose order, uneven filling of the orbitals or slight distortion can give a site a gradient or an asymmetry that the structure's symmetry forbids. Where it makes a site's atoms differ, the largest is given. An NQR line leaves out the hyperfine field of that order, which would split it."], "caution": "Some of these results are doubtful; see the notes after them.", "values": {"sites": {"Sc1": {"Vzz_1e21_V_per_m2": -2.99, "asymmetry": 0.36, "Vzz_axis": "along b", "isotope": "45Sc", "quadrupole_coupling_size_MHz": 15.9, "highest_NQR_line_MHz": 3.36}, "Sc2": {"Vzz_1e21_V_per_m2": 2.55, "asymmetry": 0.39, "Vzz_axis": "towards a neighbouring S", "isotope": "45Sc", "quadrupole_coupling_size_MHz": 13.6, "highest_NQR_line_MHz": 2.86}, "Sc3": {"Vzz_1e21_V_per_m2": -2.38, "asymmetry": 0.98, "isotope": "45Sc", "quadrupole_coupling_size_MHz": 12.6, "highest_NQR_line_MHz": 2.43}, "Sc4": {"Vzz_1e21_V_per_m2": 1.17, "asymmetry": 0.49, "Vzz_axis": "at 79° to its shortest bond (to S)", "isotope": "45Sc", "quadrupole_coupling_size_MHz": 6.22, "highest_NQR_line_MHz": 1.3}, "Sc5": {"Vzz_1e21_V_per_m2": -1.3, "asymmetry": 0.62, "Vzz_axis": "at 74° to its shortest bond (to S)", "isotope": "45Sc", "quadrupole_coupling_size_MHz": 6.89, "highest_NQR_line_MHz": 1.42}, "Sc6": {"Vzz_1e21_V_per_m2": -2.1, "asymmetry": 0.18, "Vzz_axis": "at 88° to its shortest bond (to S)", "isotope": "45Sc", "quadrupole_coupling_size_MHz": 11.2, "highest_NQR_line_MHz": 2.38}, "S1": {"Vzz_1e21_V_per_m2": 1.32, "asymmetry": 0.9, "isotope": "33S", "quadrupole_coupling_size_MHz": 2.21, "highest_NQR_line_MHz": 1.25}, "S2": {"Vzz_1e21_V_per_m2": 2.62, "asymmetry": 0.05, "isotope": "33S", "quadrupole_coupling_size_MHz": 4.4, "highest_NQR_line_MHz": 2.2}, "S3": {"Vzz_1e21_V_per_m2": -2.33, "asymmetry": 0.17, "isotope": "33S", "quadrupole_coupling_size_MHz": 3.92, "highest_NQR_line_MHz": 1.97}}}, "structure": {"cell": {"a": 19.211, "b": 3.548, "c": 9.919}, "sites": [["Sc", "4c", 0.0169, 0.25, 0.1176], ["Sc", "4c", 0.1124, 0.25, 0.8417], ["Sc", "4c", 0.159, 0.25, 0.5449], ["Sc", "4c", 0.2579, 0.25, 0.2827], ["Sc", "4c", 0.349, 0.25, 0.5922], ["Sc", "4c", 0.4661, 0.25, 0.8838], ["S", "4c", 0.123, 0.25, 0.2906], ["S", "4c", 0.2404, 0.25, 0.9917], ["S", "4c", 0.4339, 0.25, 0.1429]], "relaxed_in": "r²SCAN", "starting_structure": "a guess, made by putting other elements into another crystal's structure, and relaxing or resizing it with learned potentials"}, "ground_state": {"method": "r²SCAN", "program": "dft", "energy_above_hull_meV_per_atom": 81, "magnetic_order": "ferromagnetic", "kind_of_order_is_decided_in_this_method": false}, "notes_on_the_results": {"notes": ["At S1, S2 and S3, a coarser mesh of k-points may change the gradient by up to a quarter, or by 0.04 × 10²¹ V/m² where it is small.", "Where the asymmetry is near 1, Vzz's sign and axis say little.", "The remaining notes are on the crystal's structure and ground state.", "Another structure of this formula, one from OQMD in space group P4/nmm, lies 61 meV per atom below the crystal.", "The magnetic order is undecided, since the lowest states are too close to rank with confidence. DFT often gives a metal weak moments that the real one lacks, so this one's may not be real."]}, "run_times": {"this_property": ["r²SCAN single point with electric field gradients, 2 runs (36 atoms, spin-polarised): 96 s (96 k-points) and 3.6 min (160 k-points) on 16 vCPUs (Intel Xeon)."]}}